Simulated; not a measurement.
{"material": "NbGe₂ on AlGaN₂(0001)", "family": "contacts to nitride semiconductors", "design": {"semiconductor": "AlGaN2", "face": "(0001)", "contact": "NbGe2"}, "name": "NbGe₂ on AlGaN₂(0001)", "semiconductor": "AlGaN2", "semiconductor_face": "(0001)", "contact": "NbGe2", "contact_structure": "CrSi₂ type", "contact_space_group": "P6_222", "spin": "none, so any magnetic order is left out", "terminating_element": null, "segregated_element": null, "method": "Periodic cells of alternating semiconductor and contact, each with two interfaces and its own orientation of the contact, which takes the strain. The learned potential PET-MAD chose each cell's endings and arrangement. Our DFT code then relaxed all but the semiconductor's middle in r²SCAN (PAW, 480 eV). A barrier joins r²SCAN's Fermi level to the bulk's HSE06 band edges through the electrostatic potential in that middle, with spin–orbit coupling in the valence edge. It is the named face's, and the interface energy is the mean of that face's and the opposite one's. The interface energy is against the bulk semiconductor and the strained contact, whose strain energy is the learned potential's, at the chemical potentials given, which are in the middle of any range that is left free, and against the pure element for any added atoms. That with no reservoir has each cell at the potentials that favour it least, of those that the two crystals allow with the difference between the two mixed elements held as given. A relaxation has settled once its forces are under 0.12 eV/Å and the next step promises under 0.03 eV, or once they are under 0.35 eV/Å and two steps have gained under 0.03 eV.", "check_against_measurements": {"summary": "This method failed its comparison with measurements on such contacts. Against published electron barriers of 13 contacts on GaN and AlN, it was 1.16 eV off (root mean square), though studies of n-type and p-type layers differ by more than that among themselves. Within one study, the difference between two contacts was 1.00 eV off, which is worse than the 0.42 eV of predicting none. AlGaN₂, BN, most compounds and interface energies are unchecked. That comparison came before the search was made to favour stoichiometric faces, and a rerun of most of its cases was still worse than predicting none. The calculated gaps of GaN and AlN are 3.15 and 5.61 eV, against a measured 3.43 (Liu et al., MRS Proceedings) and 6.02 (Physical Review B 82, 075208, 2010). So these values are this method's, and aren't known to be a real contact's.", "properties": {}}, "notes": ["across this face the ordered alloy is a stack of pure planes, and each face is tried with only three of its four endings, so which parent compound's layer the contact meets, and a surplus of up to a plane, needn't be a preference", "on this polar face the barrier is rough, as the potential's slope in the semiconductor's middle is followed in a straight line to the face", "every interface is clean and at 0 K; the search lets the outer 3 to 4 Å of each crystal mix, which for a reactive metal can take up most or all of the contact, as that may be only 11 Å thick", "the search is short and can miss the lowest arrangement, and the barriers have no image lowering or band bending", "the k-mesh is shifted to leave out the zone's centre, so states at a band's very edge aren't sampled; a negative barrier means that the Fermi level lies in the band, and its size is rough", "VASP supplied the band edges' small steps from the k-mesh to the true extrema, and the spin–orbit shift", "the two mixed elements' chemical potentials differ as the energies of formation of AlN and GaN do, or as nearly as the contact allows", "in choosing the cells, any more or less N than a stoichiometric face has was priced at whichever end of the semiconductor's range of chemical potentials favours it least", "AlGaN₂ is an ordered crystal, which stands for the alloy with equal parts", "the search could add or remove outer atoms, so the element that meets the contact needn't be the one that usually ends this face"], "electron_barrier_eV": 2.0, "hole_barrier_eV": 2.19, "hse06_band_gap_eV": 4.18, "interface_energy_J_per_m2": 2.0, "interface_energy_with_no_reservoir_J_per_m2": 2.13, "values_are": "means over the cells", "cells_without_a_result": 0, "barrier_standard_error_eV": 0.19, "barrier_standard_error_is": "from the 0.27 eV by which such a contact's cells usually scatter", "chemical_potentials_against_the_elements_eV": {"Al": -2.6, "Ga": -0.65, "N": -0.65, "Nb": -0.49, "Ge": -0.25}, "cells": [{"contact_face": "(0001)", "contact_strains_percent": [-3.5, -3.5], "area_angstrom2": 60.0, "formula": "Al28Ga35Ge46N64Nb24", "electron_barrier_eV": 1.96, "hole_barrier_eV": 2.23, "interface_energy_J_per_m2": 1.83, "rough_electron_barrier_at_the_opposite_face_eV": 1.66, "k_mesh": [4, 4, 1], "largest_force_eV_per_angstrom": 0.045, "relaxation_settled": true, "thickest_mixed_layer_angstrom": 0.5, "contact_atoms": 70, "contact_atoms_over_3.6_angstrom_from_the_semiconductors": 48, "structure_from_the_learned_potential": {"lattice_angstrom": [[-1.573, 8.172, 0.0], [-6.291, -5.448, 0.0], [-1.389, -3.915, 41.857]], "species": ["Ge", "Ge", "Nb", "Nb", "Ge", "Ge", "Nb", "Ge", "Ge", "N", "Nb", "Nb", "Nb", "Ge", "Ge", "Ge", "Ge", "N", "N", "N", "N", "N", "N", "N", "Ga", "Ga", "Ga", "Ga", "Ga", "Ga", "Ga", "N", "N", "N", "N", "N", "N", "N", "Al", "Al", "Al", "Al", "Al", "Al", "Al", "N", "N", "N", "N", "N", "N", "N", "Ga", "Ga", "Ga", "Ga", "Ga", "Ga", "Ga", "N", "N", "N", "N", "N", "N", "N", "Al", "Al", "Al", "Al", "Al", "Al", "Al", "N", "N", "N", "N", "N", "N", "N", "Ga", "Ga", "Ga", "Ga", "Ga", "Ga", "Ga", "N", "N", "N", "N", "N", "N", "N", "Al", "Al", "Al", "Al", "Al", "Al", "Al", "N", "N", "N", "N", "N", "N", "N", "Ga", "Ga", "Ga", "Ga", "Ga", "Ga", "Ga", "Al", "N", "N", "N", "N", "N", "N", "N", "Al", "Al", "Al", "Al", "Al", "Al", "N", "N", "N", "N", "N", "N", "Ga", "Ga", "Ga", "Ga", "Ga", "Ga", "Ga", "N", "Nb", "Ge", "Ge", "Ge", "Ge", "Ge", "Ge", "Nb", "Nb", "Ge", "Ge", "Ge", "Ge", "Nb", "Nb", "Nb", "Ge", "Ge", "Ge", "Ge", "Ge", "Nb", "Nb", "Nb", "Ge", "Ge", "Ge", "Ge", "Ge", "Ge", "Ge", "Ge", "Ge", "Nb", "Nb", "Nb", "Ge", "Ge", "Ge", "Ge", "Ge", "Ge", "Nb", "Nb", "Nb", "Ge", "Ge", "Ge", "Nb", "Nb", "Nb", "Ge", "Ge", "Ge"], "cartesian_positions_angstrom": [[-5.512, -2.347, -15.046], [-3.847, 2.012, -15.005], [-6.454, 3.048, -15.005], [-3.318, -0.633, -14.983], [-1.228, 1.218, -14.976], [-2.231, 6.616, -14.934], [-1.798, 3.919, -14.843], [-5.972, 0.349, -14.892], [-4.388, 4.869, -14.888], [-6.408, 3.268, -12.91], [-0.458, -0.074, -12.711], [-4.345, 3.129, -12.706], [-4.518, -2.841, -12.693], [-6.05, -0.54, -12.495], [-1.538, 2.411, -12.444], [-3.305, 0.406, -12.446], [-3.25, 5.629, -12.339], [-4.677, 2.751, -10.591], [-6.288, -0.023, -10.591], [-0.056, -0.019, -10.577], [-4.709, -2.741, -10.574], [-3.174, 0.021, -10.499], [-1.555, 2.723, -10.483], [-3.144, 5.454, -10.378], [-6.287, 1.835, -9.986], [-6.27, -3.663, -9.867], [-4.72, -0.931, -9.847], [-1.555, 4.542, -9.837], [-4.731, 4.526, -9.82], [-3.159, 1.844, -9.815], [-1.587, -0.883, -9.803], [-6.288, 1.812, -7.98], [-6.283, -3.638, -7.915], [-4.718, -0.912, -7.906], [-1.562, 4.537, -7.892], [-4.728, 4.535, -7.886], [-3.146, 1.82, -7.884], [-1.581, -0.898, -7.872], [-7.85, 2.718, -7.327], [-6.288, 0.012, -7.326], [-3.146, 5.445, -7.311], [-4.733, 2.717, -7.318], [-1.564, 2.721, -7.308], [-4.723, -2.726, -7.305], [-3.151, 0.004, -7.295], [-4.722, -2.721, -5.427], [-6.29, 0.007, -5.442], [-3.15, 0.001, -5.421], [-4.725, 2.722, -5.436], [0.005, -0.002, -5.441], [-1.571, 2.722, -5.429], [-3.146, 5.446, -5.43], [-6.291, -3.636, -4.752], [-1.57, 4.542, -4.756], [-4.723, -0.905, -4.751], [-6.292, 1.816, -4.75], [-1.571, -0.908, -4.756], [-3.148, 1.82, -4.753], [-4.72, 4.54, -4.755], [-6.291, -3.632, -2.798], [-1.573, 4.54, -2.798], [-4.718, -0.908, -2.798], [-6.291, 1.816, -2.798], [-1.573, -0.908, -2.798], [-3.145, 1.816, -2.798], [-4.718, 4.54, -2.798], [-4.718, -2.724, -2.226], [-6.291, 0.0, -2.226], [-3.145, 0.0, -2.226], [-4.718, 2.724, -2.226], [0.0, 0.0, -2.226], [-1.573, 2.724, -2.226], [-3.145, 5.448, -2.226], [-4.718, -2.724, -0.334], [-6.291, 0.0, -0.334], [-3.145, 0.0, -0.334], [-4.718, 2.724, -0.334], [0.0, 0.0, -0.334], [-1.573, 2.724, -0.334], [-3.145, 5.448, -0.334], [-6.291, -3.632, 0.334], [-1.573, 4.54, 0.334], [-4.718, -0.908, 0.334], [-6.291, 1.816, 0.334], [-1.573, -0.908, 0.334], [-3.145, 1.816, 0.334], [-4.718, 4.54, 0.334], [-6.291, -3.632, 2.3], [-1.573, 4.54, 2.3], [-4.718, -0.908, 2.3], [-6.291, 1.816, 2.3], [-1.573, -0.908, 2.3], [-3.145, 1.816, 2.3], [-4.718, 4.54, 2.3], [-4.718, -2.724, 2.872], [-6.291, 0.0, 2.872], [-3.145, 0.0, 2.872], [-4.718, 2.724, 2.872], [0.0, 0.0, 2.872], [-1.573, 2.724, 2.872], [-3.145, 5.448, 2.872], [-4.719, -2.72, 4.77], [-6.293, -0.001, 4.771], [-3.147, 0.001, 4.771], [-4.716, 2.725, 4.772], [-0.003, 0.001, 4.772], [-1.575, 2.726, 4.77], [-3.146, 5.45, 4.77], [-6.291, -3.628, 5.422], [-1.575, 4.541, 5.431], [-4.719, -0.904, 5.429], [-6.291, 1.816, 5.418], [-1.577, -0.908, 5.427], [-3.142, 1.816, 5.428], [-4.719, 4.544, 5.423], [-3.147, -0.001, 7.966], [-4.721, 4.542, 7.389], [-6.286, -3.631, 7.388], [-6.288, 1.818, 7.385], [-1.577, 4.541, 7.4], [-4.716, -0.902, 7.409], [-1.582, -0.91, 7.406], [-3.136, 1.81, 7.409], [-6.291, -5.448, 7.929], [-4.715, 2.729, 7.932], [-6.299, 0.005, 7.956], [-4.719, -2.722, 7.955], [-3.152, 5.441, 7.971], [-1.558, 2.728, 7.966], [-0.005, -0.015, 9.828], [-4.703, 2.731, 9.836], [-6.298, 0.022, 9.858], [-1.544, 2.715, 9.873], [-3.171, 5.443, 9.876], [-4.73, -2.712, 9.864], [-3.128, 1.849, 10.495], [-1.557, -0.922, 10.519], [-6.283, 1.843, 10.48], [-4.761, -0.904, 10.541], [-6.268, -3.668, 10.548], [-4.746, 4.531, 10.558], [-1.577, 4.544, 10.632], [-3.152, 0.005, 9.936], [-3.155, 0.008, 13.058], [-1.019, 1.86, 13.018], [-5.784, 0.951, 13.021], [-4.193, 5.42, 13.036], [-5.285, -1.748, 13.028], [-3.629, 2.75, 13.02], [-2.129, 7.202, 13.025], [-6.283, 3.655, 13.159], [-1.578, 4.548, 13.358], [-3.386, 1.393, 15.34], [-2.918, -1.379, 15.358], [-6.045, 2.255, 15.369], [-4.958, -3.121, 15.389], [-0.79, 0.464, 15.4], [-5.504, -0.436, 15.43], [-3.932, 4.098, 15.43], [-1.832, 5.976, 15.462], [-1.312, 3.124, 15.468], [-7.327, 2.714, 17.694], [-2.611, 3.61, 17.707], [-4.182, -0.926, 17.702], [-6.288, -2.716, 17.734], [-3.154, 6.37, 17.725], [-4.719, 1.827, 17.695], [-2.113, 0.937, 17.695], [-5.258, 4.582, 17.702], [-6.83, 0.04, 17.711], [-1.082, 1.826, 20.006], [-4.223, 5.464, 20.006], [-5.793, 0.927, 20.0], [-2.066, 7.271, 20.008], [-3.645, 2.723, 20.001], [-5.213, -1.808, 20.012], [-3.15, 0.013, 20.007], [-6.293, 3.643, 20.006], [-1.576, 4.551, 20.003], [-2.91, -1.367, 22.292], [-6.045, 2.263, 22.301], [-1.341, 3.168, 22.291], [-4.95, -3.146, 22.296], [-1.802, 5.93, 22.298], [-3.385, 1.393, 22.31], [-0.787, 0.466, 22.311], [-3.933, 4.097, 22.302], [-5.502, -0.44, 22.31], [-7.336, 2.714, 24.607], [-2.62, 3.603, 24.599], [-4.18, -0.915, 24.647], [-6.292, -2.706, 24.553], [-3.149, 6.369, 24.56], [-4.72, 1.827, 24.612], [-2.117, 0.949, 24.645], [-5.237, 4.574, 24.613], [-6.808, 0.053, 24.602]]}, "structure_relaxed_in_r2scan": {"lattice_angstrom": [[-1.573, 8.172, 0.0], [-6.291, -5.448, 0.0], [-1.247, -3.829, 41.859]], "species": ["Ge", "Ge", "Nb", "Nb", "Ge", "Ge", "Nb", "Ge", "Ge", "N", "Nb", "Nb", "Nb", "Ge", "Ge", "Ge", "Ge", "N", "N", "N", "N", "N", "N", "N", "Ga", "Ga", "Ga", "Ga", "Ga", "Ga", "Ga", "N", "N", "N", "N", "N", "N", "N", "Al", "Al", "Al", "Al", "Al", "Al", "Al", "N", "N", "N", "N", "N", "N", "N", "Ga", "Ga", "Ga", "Ga", "Ga", "Ga", "Ga", "N", "N", "N", "N", "N", "N", "N", "Al", "Al", "Al", "Al", "Al", "Al", "Al", "N", "N", "N", "N", "N", "N", "N", "Ga", "Ga", "Ga", "Ga", "Ga", "Ga", "Ga", "N", "N", "N", "N", "N", "N", "N", "Al", "Al", "Al", "Al", "Al", "Al", "Al", "N", "N", "N", "N", "N", "N", "N", "Ga", "Ga", "Ga", "Ga", "Ga", "Ga", "Ga", "Al", "N", "N", "N", "N", "N", "N", "N", "Al", "Al", "Al", "Al", "Al", "Al", "N", "N", "N", "N", "N", "N", "Ga", "Ga", "Ga", "Ga", "Ga", "Ga", "Ga", "N", "Nb", "Ge", "Ge", "Ge", "Ge", "Ge", "Ge", "Nb", "Nb", "Ge", "Ge", "Ge", "Ge", "Nb", "Nb", "Nb", "Ge", "Ge", "Ge", "Ge", "Ge", "Nb", "Nb", "Nb", "Ge", "Ge", "Ge", "Ge", "Ge", "Ge", "Ge", "Ge", "Ge", "Nb", "Nb", "Nb", "Ge", "Ge", "Ge", "Ge", "Ge", "Ge", "Nb", "Nb", "Nb", "Ge", "Ge", "Ge", "Nb", "Nb", "Nb", "Ge", "Ge", "Ge"], "cartesian_positions_angstrom": [[-5.676, -2.348, -14.993], [-3.996, 1.94, -14.993], [-6.598, 3.015, -15.022], [-3.412, -0.735, -14.973], [-1.353, 1.158, -14.969], [-2.366, 6.58, -14.924], [-1.996, 3.864, -14.884], [-6.158, 0.275, -14.837], [-4.518, 4.789, -14.868], [-6.468, 3.192, -12.877], [-0.523, -0.081, -12.744], [-4.43, 3.076, -12.722], [-4.589, -2.913, -12.724], [-5.898, -0.395, -12.43], [-1.453, 2.465, -12.456], [-3.352, 0.416, -12.422], [-3.272, 5.582, -12.357], [-4.681, 2.755, -10.569], [-6.267, -0.01, -10.53], [-0.058, -0.019, -10.556], [-4.711, -2.733, -10.568], [-3.158, 0.026, -10.472], [-1.565, 2.729, -10.483], [-3.136, 5.445, -10.37], [-6.293, 1.847, -9.971], [-6.277, -3.661, -9.885], [-4.705, -0.936, -9.832], [-1.55, 4.541, -9.843], [-4.729, 4.532, -9.834], [-3.158, 1.847, -9.82], [-1.576, -0.893, -9.813], [-6.286, 1.82, -7.95], [-6.283, -3.633, -7.905], [-4.711, -0.912, -7.884], [-1.557, 4.539, -7.883], [-4.727, 4.539, -7.872], [-3.144, 1.825, -7.871], [-1.578, -0.899, -7.861], [-7.851, 2.723, -7.329], [-6.286, 0.015, -7.329], [-3.143, 5.446, -7.319], [-4.73, 2.723, -7.318], [-1.56, 2.725, -7.312], [-4.721, -2.728, -7.304], [-3.144, 0.006, -7.298], [-4.719, -2.721, -5.416], [-6.287, 0.007, -5.432], [-3.146, 0.002, -5.413], [-4.72, 2.723, -5.424], [0.007, -0.0, -5.431], [-1.568, 2.723, -5.421], [-3.142, 5.446, -5.423], [-6.289, -3.635, -4.757], [-1.568, 4.542, -4.762], [-4.72, -0.905, -4.756], [-6.29, 1.817, -4.756], [-1.568, -0.908, -4.762], [-3.145, 1.82, -4.758], [-4.716, 4.54, -4.76], [-6.291, -3.632, -2.798], [-1.573, 4.54, -2.798], [-4.718, -0.908, -2.798], [-6.291, 1.816, -2.798], [-1.573, -0.908, -2.798], [-3.145, 1.816, -2.798], [-4.718, 4.54, -2.798], [-4.718, -2.724, -2.226], [-6.291, 0.0, -2.226], [-3.145, 0.0, -2.226], [-4.718, 2.724, -2.226], [0.0, 0.0, -2.226], [-1.573, 2.724, -2.226], [-3.145, 5.448, -2.226], [-4.718, -2.724, -0.334], [-6.291, 0.0, -0.334], [-3.145, 0.0, -0.334], [-4.718, 2.724, -0.334], [0.0, 0.0, -0.334], [-1.573, 2.724, -0.334], [-3.145, 5.448, -0.334], [-6.291, -3.632, 0.334], [-1.573, 4.54, 0.334], [-4.718, -0.908, 0.334], [-6.291, 1.816, 0.334], [-1.573, -0.908, 0.334], [-3.145, 1.816, 0.334], [-4.718, 4.54, 0.334], [-6.291, -3.632, 2.3], [-1.573, 4.54, 2.3], [-4.718, -0.908, 2.3], [-6.291, 1.816, 2.3], [-1.573, -0.908, 2.3], [-3.145, 1.816, 2.3], [-4.718, 4.54, 2.3], [-4.718, -2.724, 2.872], [-6.291, 0.0, 2.872], [-3.145, 0.0, 2.872], [-4.718, 2.724, 2.872], [0.0, 0.0, 2.872], [-1.573, 2.724, 2.872], [-3.145, 5.448, 2.872], [-4.718, -2.724, 4.764], [-6.291, -0.008, 4.764], [-3.147, -0.005, 4.764], [-4.714, 2.721, 4.765], [-0.004, -0.003, 4.765], [-1.574, 2.722, 4.763], [-3.145, 5.447, 4.763], [-6.291, -3.631, 5.426], [-1.576, 4.537, 5.432], [-4.718, -0.91, 5.436], [-6.291, 1.81, 5.417], [-1.578, -0.913, 5.433], [-3.141, 1.808, 5.431], [-4.717, 4.54, 5.427], [-3.148, -0.01, 7.988], [-4.719, 4.538, 7.384], [-6.288, -3.634, 7.382], [-6.29, 1.809, 7.369], [-1.58, 4.534, 7.389], [-4.716, -0.912, 7.403], [-1.581, -0.915, 7.399], [-3.137, 1.8, 7.396], [-6.288, -5.454, 7.935], [-4.714, 2.719, 7.933], [-6.302, -0.004, 7.968], [-4.719, -2.732, 7.971], [-3.148, 5.437, 7.99], [-1.566, 2.723, 7.978], [0.014, -0.019, 9.818], [-4.698, 2.725, 9.811], [-6.305, 0.011, 9.845], [-1.555, 2.713, 9.864], [-3.168, 5.44, 9.878], [-4.734, -2.732, 9.87], [-3.137, 1.838, 10.522], [-1.531, -0.925, 10.534], [-6.26, 1.836, 10.496], [-4.776, -0.917, 10.562], [-6.294, -3.677, 10.55], [-4.739, 4.521, 10.579], [-1.581, 4.534, 10.695], [-3.149, -0.019, 9.94], [-3.173, 0.047, 13.072], [-0.973, 1.855, 13.023], [-5.782, 1.012, 12.957], [-4.194, 5.409, 13.053], [-5.306, -1.68, 13.006], [-3.569, 2.821, 12.903], [-2.192, 7.17, 13.022], [-6.237, 3.656, 13.206], [-1.574, 4.575, 13.426], [-3.386, 1.426, 15.302], [-2.909, -1.373, 15.358], [-6.051, 2.268, 15.378], [-4.972, -3.092, 15.388], [-0.785, 0.474, 15.419], [-5.52, -0.42, 15.426], [-3.933, 4.106, 15.456], [-1.833, 5.983, 15.513], [-1.326, 3.131, 15.491], [-7.333, 2.74, 17.707], [-2.618, 3.637, 17.73], [-4.182, -0.896, 17.699], [-6.282, -2.699, 17.752], [-3.167, 6.386, 17.752], [-4.718, 1.847, 17.72], [-2.126, 0.948, 17.689], [-5.266, 4.592, 17.706], [-6.815, 0.048, 17.73], [-1.086, 1.848, 20.007], [-4.231, 5.477, 20.021], [-5.795, 0.947, 20.007], [-2.07, 7.284, 20.011], [-3.647, 2.739, 20.01], [-5.214, -1.79, 20.018], [-3.148, 0.025, 20.014], [-6.294, 3.66, 20.015], [-1.575, 4.567, 20.012], [-2.913, -1.352, 22.3], [-6.054, 2.273, 22.308], [-1.34, 3.184, 22.291], [-4.962, -3.138, 22.293], [-1.81, 5.946, 22.299], [-3.394, 1.398, 22.321], [-0.794, 0.484, 22.3], [-3.938, 4.104, 22.328], [-5.509, -0.432, 22.32], [-7.365, 2.742, 24.631], [-2.622, 3.627, 24.619], [-4.201, -0.911, 24.653], [-6.301, -2.707, 24.562], [-3.143, 6.377, 24.561], [-4.74, 1.86, 24.623], [-2.111, 0.966, 24.645], [-5.248, 4.601, 24.624], [-6.809, 0.088, 24.606]]}}, {"contact_face": "(0001)", "contact_strains_percent": [-3.5, -3.5], "area_angstrom2": 60.0, "formula": "Al28Ga35Ge41N63Nb22", "electron_barrier_eV": 2.04, "hole_barrier_eV": 2.15, "interface_energy_J_per_m2": 2.17, "rough_electron_barrier_at_the_opposite_face_eV": 1.84, "k_mesh": [4, 4, 1], "largest_force_eV_per_angstrom": 0.11, "relaxation_settled": true, "thickest_mixed_layer_angstrom": 0.0, "contact_atoms": 63, "contact_atoms_over_3.6_angstrom_from_the_semiconductors": 45, "structure_from_the_learned_potential": {"lattice_angstrom": [[-1.573, -8.172, 0.0], [6.291, -5.448, 0.0], [2.387, 2.209, 39.806]], "species": ["Nb", "Nb", "Nb", "Ge", "Ge", "Ge", "Ge", "Ge", "Ge", "Ge", "Ge", "Ge", "Nb", "Nb", "Nb", "Ge", "Ge", "Nb", "N", "N", "N", "N", "N", "N", "N", "Ga", "Ga", "Ga", "Ga", "Ga", "Ga", "Ga", "N", "N", "N", "N", "N", "N", "N", "Al", "Al", "Al", "Al", "Al", "Al", "Al", "N", "N", "N", "N", "N", "N", "N", "Ga", "Ga", "Ga", "Ga", "Ga", "Ga", "Ga", "N", "N", "N", "N", "N", "N", "N", "Al", "Al", "Al", "Al", "Al", "Al", "Al", "N", "N", "N", "N", "N", "N", "N", "Ga", "Ga", "Ga", "Ga", "Ga", "Ga", "Ga", "N", "N", "N", "N", "N", "N", "N", "Al", "Al", "Al", "Al", "Al", "Al", "Al", "N", "N", "N", "N", "N", "N", "N", "Ga", "Ga", "Ga", "Ga", "Ga", "Ga", "Ga", "Al", "N", "N", "N", "N", "N", "N", "N", "Al", "Al", "Al", "Al", "Al", "Al", "N", "N", "N", "N", "N", "N", "Ga", "Ga", "Ga", "Ga", "Ga", "Ga", "Ga", "N", "Nb", "Ge", "Ge", "Ge", "Ge", "Ge", "Ge", "Nb", "Nb", "Ge", "Ge", "Ge", "Ge", "Nb", "Nb", "Nb", "Ge", "Ge", "Ge", "Ge", "Ge", "Nb", "Nb", "Nb", "Ge", "Ge", "Ge", "Ge", "Ge", "Ge", "Nb", "Nb", "Nb", "Ge", "Ge", "Ge", "Ge", "Ge", "Ge", "Ge", "Ge", "Ge", "Nb", "Nb", "Nb"], "cartesian_positions_angstrom": [[-0.036, -7.22, -15.313], [3.11, -3.557, -15.278], [4.677, -8.112, -15.263], [2.621, -6.321, -15.256], [0.486, -4.456, -15.231], [1.028, -1.749, -15.162], [5.23, -5.337, -15.146], [4.168, -10.897, -15.115], [2.196, -9.045, -14.93], [1.368, -6.922, -13.141], [1.756, -3.97, -13.029], [-0.341, -2.178, -13.012], [3.756, -5.68, -12.897], [-0.598, -5.117, -12.853], [0.715, -9.556, -12.702], [3.063, -11.001, -12.379], [-1.477, -7.874, -12.349], [3.534, -8.35, -12.206], [1.64, -8.278, -10.69], [3.199, -5.473, -10.682], [-0.058, -5.4, -10.677], [1.617, -2.641, -10.591], [4.583, -8.198, -10.403], [-1.551, -8.133, -10.39], [3.133, -10.948, -10.389], [1.566, -6.356, -10.065], [0.009, -3.584, -9.968], [3.092, -3.684, -9.892], [4.7, -6.342, -9.834], [0.03, -9.073, -9.812], [4.756, -11.76, -9.786], [3.069, -9.174, -9.652], [1.569, -6.367, -8.022], [0.011, -3.621, -7.966], [3.134, -3.654, -7.914], [4.719, -6.353, -7.89], [0.014, -9.068, -7.877], [4.73, -11.788, -7.856], [3.125, -9.094, -7.782], [0.024, -5.432, -7.348], [3.127, -5.463, -7.342], [1.575, -2.731, -7.33], [4.739, -8.173, -7.316], [4.719, -13.614, -7.305], [1.557, -8.14, -7.29], [3.13, -10.932, -7.274], [3.139, -10.907, -5.403], [1.566, -8.156, -5.415], [0.011, -5.441, -5.452], [4.726, -8.174, -5.43], [3.135, -5.456, -5.448], [1.572, -2.723, -5.439], [-0.002, -0.0, -5.424], [3.136, -3.641, -4.753], [-0.002, -9.081, -4.754], [4.728, -11.801, -4.757], [3.145, -9.078, -4.758], [1.57, -6.347, -4.746], [0.004, -3.631, -4.756], [4.713, -6.356, -4.759], [3.145, -3.632, -2.798], [0.0, -9.08, -2.798], [4.718, -11.804, -2.798], [3.145, -9.08, -2.798], [1.573, -6.356, -2.798], [0.0, -3.632, -2.798], [4.718, -6.356, -2.798], [3.145, -10.896, -2.226], [1.573, -8.172, -2.226], [0.0, -5.448, -2.226], [4.718, -8.172, -2.226], [3.145, -5.448, -2.226], [1.573, -2.724, -2.226], [0.0, 0.0, -2.226], [3.145, -10.896, -0.334], [1.573, -8.172, -0.334], [0.0, -5.448, -0.334], [4.718, -8.172, -0.334], [3.145, -5.448, -0.334], [1.573, -2.724, -0.334], [0.0, 0.0, -0.334], [3.145, -3.632, 0.334], [0.0, -9.08, 0.334], [4.718, -11.804, 0.334], [3.145, -9.08, 0.334], [1.573, -6.356, 0.334], [0.0, -3.632, 0.334], [4.718, -6.356, 0.334], [3.145, -3.632, 2.3], [0.0, -9.08, 2.3], [4.718, -11.804, 2.3], [3.145, -9.08, 2.3], [1.573, -6.356, 2.3], [0.0, -3.632, 2.3], [4.718, -6.356, 2.3], [3.145, -10.896, 2.872], [1.573, -8.172, 2.872], [0.0, -5.448, 2.872], [4.718, -8.172, 2.872], [3.145, -5.448, 2.872], [1.573, -2.724, 2.872], [0.0, 0.0, 2.872], [3.145, -10.898, 4.771], [1.568, -8.171, 4.772], [-0.002, -5.446, 4.77], [4.719, -8.172, 4.772], [3.144, -5.444, 4.77], [1.572, -2.723, 4.772], [-0.0, 0.002, 4.771], [3.145, -3.629, 5.43], [-0.004, -9.081, 5.428], [4.719, -11.802, 5.431], [3.143, -9.08, 5.418], [1.571, -6.352, 5.423], [0.002, -3.633, 5.428], [4.717, -6.353, 5.421], [1.574, -2.725, 7.966], [1.575, -6.354, 7.391], [4.715, -6.355, 7.388], [3.142, -9.078, 7.386], [4.722, -11.803, 7.402], [3.143, -3.626, 7.409], [0.009, -3.634, 7.406], [-0.009, -9.085, 7.409], [4.719, -8.173, 7.93], [1.569, -8.167, 7.935], [3.151, -10.892, 7.958], [3.146, -5.447, 7.954], [0.005, -5.454, 7.973], [6.277, -5.444, 7.965], [4.719, -8.19, 9.828], [1.554, -8.164, 9.841], [3.149, -10.874, 9.86], [6.259, -5.457, 9.873], [0.023, -5.452, 9.878], [3.154, -5.437, 9.862], [-0.022, -9.047, 10.493], [-0.018, -3.645, 10.526], [3.134, -9.053, 10.484], [3.184, -3.629, 10.539], [4.692, -6.394, 10.543], [1.599, -6.365, 10.559], [4.718, -11.8, 10.634], [1.576, -2.72, 9.933], [1.576, -2.735, 13.063], [5.743, -6.335, 13.018], [2.649, -9.965, 13.026], [3.704, -4.488, 13.024], [1.043, -5.494, 13.034], [0.466, -8.165, 13.027], [5.259, -9.149, 13.029], [3.134, -7.259, 13.16], [4.717, -11.809, 13.358], [0.292, -9.527, 15.349], [1.291, -4.108, 15.359], [2.845, -8.652, 15.376], [3.426, -5.878, 15.386], [5.503, -7.727, 15.404], [2.354, -11.345, 15.431], [0.78, -6.821, 15.43], [5.011, -10.393, 15.466], [4.417, -13.226, 15.467], [3.399, -12.294, 17.713], [0.263, -3.21, 17.7], [1.826, -7.758, 17.703], [2.352, -4.998, 17.713], [3.922, -9.533, 17.724], [-0.789, -8.639, 17.722], [1.304, -10.417, 17.708], [4.443, -6.79, 17.693], [-0.263, -5.876, 17.713], [2.594, -9.98, 20.008], [5.737, -6.358, 20.002], [1.026, -5.433, 20.016], [4.711, -11.808, 20.003], [1.568, -2.728, 20.008], [3.139, -7.268, 19.996], [3.68, -4.577, 20.022], [5.261, -9.104, 20.02], [0.544, -8.191, 20.006], [1.271, -4.082, 22.304], [2.861, -8.63, 22.292], [4.425, -13.189, 22.279], [5.02, -10.451, 22.316], [0.294, -9.526, 22.295], [3.456, -5.927, 22.322], [2.355, -11.351, 22.301], [5.504, -7.721, 22.32], [0.785, -6.815, 22.309]]}, "structure_relaxed_in_r2scan": {"lattice_angstrom": [[-1.573, -8.172, 0.0], [6.291, -5.448, 0.0], [2.351, 2.192, 39.82]], "species": ["Nb", "Nb", "Nb", "Ge", "Ge", "Ge", "Ge", "Ge", "Ge", "Ge", "Ge", "Ge", "Nb", "Nb", "Nb", "Ge", "Ge", "Nb", "N", "N", "N", "N", "N", "N", "N", "Ga", "Ga", "Ga", "Ga", "Ga", "Ga", "Ga", "N", "N", "N", "N", "N", "N", "N", "Al", "Al", "Al", "Al", "Al", "Al", "Al", "N", "N", "N", "N", "N", "N", "N", "Ga", "Ga", "Ga", "Ga", "Ga", "Ga", "Ga", "N", "N", "N", "N", "N", "N", "N", "Al", "Al", "Al", "Al", "Al", "Al", "Al", "N", "N", "N", "N", "N", "N", "N", "Ga", "Ga", "Ga", "Ga", "Ga", "Ga", "Ga", "N", "N", "N", "N", "N", "N", "N", "Al", "Al", "Al", "Al", "Al", "Al", "Al", "N", "N", "N", "N", "N", "N", "N", "Ga", "Ga", "Ga", "Ga", "Ga", "Ga", "Ga", "Al", "N", "N", "N", "N", "N", "N", "N", "Al", "Al", "Al", "Al", "Al", "Al", "N", "N", "N", "N", "N", "N", "Ga", "Ga", "Ga", "Ga", "Ga", "Ga", "Ga", "N", "Nb", "Ge", "Ge", "Ge", "Ge", "Ge", "Ge", "Nb", "Nb", "Ge", "Ge", "Ge", "Ge", "Nb", "Nb", "Nb", "Ge", "Ge", "Ge", "Ge", "Ge", "Nb", "Nb", "Nb", "Ge", "Ge", "Ge", "Ge", "Ge", "Ge", "Nb", "Nb", "Nb", "Ge", "Ge", "Ge", "Ge", "Ge", "Ge", "Ge", "Ge", "Ge", "Nb", "Nb", "Nb"], "cartesian_positions_angstrom": [[-0.015, -7.188, -15.326], [3.151, -3.533, -15.307], [4.704, -8.075, -15.297], [2.654, -6.284, -15.289], [0.498, -4.415, -15.268], [1.047, -1.706, -15.184], [5.239, -5.318, -15.138], [4.235, -10.881, -15.064], [2.24, -9.013, -14.97], [1.406, -6.942, -13.189], [1.776, -3.887, -13.094], [-0.324, -2.206, -13.018], [3.729, -5.669, -12.908], [-0.542, -5.08, -12.854], [0.787, -9.509, -12.773], [3.128, -10.957, -12.358], [-1.532, -7.915, -12.334], [3.576, -8.324, -12.228], [1.642, -8.254, -10.634], [3.198, -5.466, -10.667], [-0.057, -5.406, -10.657], [1.616, -2.652, -10.583], [4.58, -8.203, -10.373], [-1.556, -8.138, -10.384], [3.136, -10.945, -10.365], [1.567, -6.356, -10.064], [0.012, -3.582, -9.975], [3.093, -3.68, -9.893], [4.696, -6.342, -9.832], [0.038, -9.073, -9.837], [4.758, -11.762, -9.784], [3.069, -9.161, -9.658], [1.568, -6.365, -7.995], [0.007, -3.625, -7.947], [3.132, -3.656, -7.9], [4.713, -6.355, -7.873], [0.007, -9.072, -7.876], [4.728, -11.791, -7.842], [3.119, -9.1, -7.769], [0.022, -5.434, -7.346], [3.124, -5.464, -7.339], [1.57, -2.73, -7.336], [4.732, -8.178, -7.321], [4.718, -13.619, -7.31], [1.552, -8.146, -7.297], [3.128, -10.932, -7.278], [3.139, -10.911, -5.396], [1.564, -8.16, -5.409], [0.009, -5.443, -5.44], [4.724, -8.177, -5.423], [3.136, -5.458, -5.435], [1.572, -2.725, -5.433], [-0.002, -0.003, -5.417], [3.136, -3.643, -4.759], [-0.003, -9.084, -4.76], [4.727, -11.804, -4.763], [3.143, -9.081, -4.766], [1.569, -6.35, -4.752], [0.004, -3.632, -4.762], [4.714, -6.359, -4.765], [3.145, -3.632, -2.798], [0.0, -9.08, -2.798], [4.718, -11.804, -2.798], [3.145, -9.08, -2.798], [1.573, -6.356, -2.798], [0.0, -3.632, -2.798], [4.718, -6.356, -2.798], [3.145, -10.896, -2.226], [1.573, -8.172, -2.226], [0.0, -5.448, -2.226], [4.718, -8.172, -2.226], [3.145, -5.448, -2.226], [1.573, -2.724, -2.226], [0.0, 0.0, -2.226], [3.145, -10.896, -0.334], [1.573, -8.172, -0.334], [0.0, -5.448, -0.334], [4.718, -8.172, -0.334], [3.145, -5.448, -0.334], [1.573, -2.724, -0.334], [0.0, 0.0, -0.334], [3.145, -3.632, 0.334], [0.0, -9.08, 0.334], [4.718, -11.804, 0.334], [3.145, -9.08, 0.334], [1.573, -6.356, 0.334], [0.0, -3.632, 0.334], [4.718, -6.356, 0.334], [3.145, -3.632, 2.3], [0.0, -9.08, 2.3], [4.718, -11.804, 2.3], [3.145, -9.08, 2.3], [1.573, -6.356, 2.3], [0.0, -3.632, 2.3], [4.718, -6.356, 2.3], [3.145, -10.896, 2.872], [1.573, -8.172, 2.872], [0.0, -5.448, 2.872], [4.718, -8.172, 2.872], [3.145, -5.448, 2.872], [1.573, -2.724, 2.872], [0.0, 0.0, 2.872], [3.147, -10.904, 4.762], [1.571, -8.174, 4.764], [0.003, -5.45, 4.761], [4.724, -8.175, 4.764], [3.146, -5.449, 4.762], [1.577, -2.729, 4.763], [0.003, -0.003, 4.762], [3.147, -3.636, 5.437], [-0.001, -9.088, 5.43], [4.724, -11.807, 5.431], [3.147, -9.086, 5.418], [1.575, -6.356, 5.43], [0.007, -3.638, 5.433], [4.719, -6.356, 5.426], [1.578, -2.737, 7.986], [1.579, -6.36, 7.387], [4.719, -6.358, 7.381], [3.148, -9.09, 7.367], [4.73, -11.81, 7.384], [3.148, -3.639, 7.401], [0.012, -3.641, 7.395], [-0.001, -9.097, 7.39], [4.719, -8.18, 7.933], [1.575, -8.179, 7.936], [3.16, -10.904, 7.968], [3.151, -5.457, 7.979], [0.006, -5.46, 7.994], [6.291, -5.45, 7.971], [4.705, -8.193, 9.811], [1.563, -8.174, 9.817], [3.164, -10.894, 9.844], [6.287, -5.462, 9.849], [0.026, -5.46, 9.881], [3.167, -5.457, 9.881], [-0.002, -9.064, 10.512], [-0.041, -3.65, 10.545], [3.124, -9.072, 10.49], [3.2, -3.636, 10.573], [4.738, -6.402, 10.542], [1.593, -6.376, 10.587], [4.729, -11.82, 10.699], [1.577, -2.745, 9.926], [1.605, -2.719, 13.126], [5.667, -6.317, 12.986], [2.678, -9.927, 12.966], [3.696, -4.435, 13.04], [1.064, -5.502, 13.092], [0.372, -8.114, 12.928], [5.334, -9.19, 12.984], [3.084, -7.228, 13.224], [4.7, -11.797, 13.43], [0.286, -9.497, 15.314], [1.266, -4.102, 15.371], [2.841, -8.642, 15.363], [3.426, -5.849, 15.396], [5.487, -7.719, 15.355], [2.37, -11.327, 15.426], [0.762, -6.814, 15.458], [5.008, -10.392, 15.511], [4.403, -13.22, 15.502], [3.393, -12.274, 17.711], [0.271, -3.19, 17.68], [1.839, -7.744, 17.692], [2.344, -4.986, 17.717], [3.91, -9.515, 17.733], [-0.78, -8.636, 17.732], [1.281, -10.409, 17.675], [4.426, -6.789, 17.679], [-0.273, -5.87, 17.717], [2.592, -9.96, 20.02], [5.739, -6.345, 20.022], [1.029, -5.413, 20.028], [4.705, -11.793, 19.996], [1.561, -2.717, 20.004], [3.14, -7.259, 20.006], [3.665, -4.574, 20.035], [5.247, -9.09, 20.037], [0.538, -8.184, 20.011], [1.253, -4.08, 22.311], [2.836, -8.616, 22.304], [4.412, -13.171, 22.274], [5.023, -10.438, 22.32], [0.284, -9.517, 22.287], [3.46, -5.925, 22.345], [2.348, -11.342, 22.294], [5.504, -7.716, 22.352], [0.767, -6.81, 22.298]]}}], "notes_on_the_results": {"notes": ["the search could add or remove atoms at the chemical potentials given, as if from a reservoir, and the interface energy includes what that gained; had the two crystals been their only source, with pure elements left over or the alloy's proportions shifted, the same cells would give 2.13 J/m², or less if those elements reacted in turn"]}, "run_times": ["structure search with the learned potential PET-MAD, 2 runs (189 to 197 atoms): 737 to 740 s each on 16 vCPUs (Intel Xeon).", "r²SCAN relaxation in our DFT code, 2 runs (189 to 197 atoms): 330 to 365 s each on 16 vCPUs (AMD EPYC).", "r²SCAN single point in our DFT code (197 atoms): 1,083 s on 16 vCPUs (AMD EPYC).", "r²SCAN single point in our DFT code (189 atoms): 269 s on 16 vCPUs (AMD EPYC)."]}